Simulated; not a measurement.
{"material": "amorphous Si₈₈C₁₂ at 2.352 g/cm³", "family": "covalent amorphous films", "design": {"base": "Si", "second": "C", "second_percent": 12, "third": null, "third_percent": 0, "fourth": null, "fourth_percent": 0, "packing": 99}, "nominal_atomic_percent": {"C": 12.0, "Si": 88.0}, "method": "One cell of this glass, which learned potentials quenched from the melt and DFT then relaxed. One cell's values scatter about the glass's. Springs hindered gas molecules from forming while it was hot, and where there is Si they also hinder any O from bonding to C or H. The density is an input. So fast a quench leaves far more dangling bonds than a real film has, and the composition may really crystallise or unmix. VASP then calculated the cells in r²SCAN+rVV10 at one k-point, without spin. A cell counts as relaxed if no force is over 0.15 eV/Å. A learned potential proposes how the ions follow a strain or a field, and directions in which it slides are pinned. That can leave one cell's modulus a fifth too high. The moduli are Voigt's averages, an upper bound. Neighbours are counted within 0.4 Å of the sum of their covalent radii but not across four-membered rings, and their means are over the atoms other than hydrogen. The mean bond length averages each kind of bond's median, and leaves out bonds to hydrogen. The formation energy is from the elements' crystals and molecules, whose runs had their own cutoff and k-meshes, with no correction. The electrons' responses are plain r²SCAN's. The spectrum is of independent electrons on a finer mesh, with the empty bands raised by HSE06's shift. The index is at 633 nm, from ε∞ in a finite field, with that spectrum's dispersion. A defect's absorption can pull a cell's index below √ε∞.", "check_against_measurements": {"summary": "Against measurements on deposited films, at their measured densities, this method's mean error, and its root-mean-square error in a change, were: Young's modulus 15% high and 31% (9 cases, and 4 with no value); index 31% high and 76% (10 cases, and 7 with no value); dielectric constant κ 4% low and 23% (13 cases, and 1 with no value). Over amorphous materials of all sorts, they were 1% high and 2% for 50 bond lengths, and 1% high and 13% for 53 coordination numbers. The index did no better than predicting no change. No formation energy or thermal conductivity was compared.", "properties": {"Young's modulus": {"bar": "missed, with an error in a change of 31%, against a bar of 22% and 143% for predicting no change", "least_change_taken_as_resolved": "37%"}, "dielectric constant κ": {"bar": "missed, with an error in a change of 23%, against a bar of 15% and 40% for predicting no change", "least_change_taken_as_resolved": "27%"}, "mean bond length": {"bar": "missed, with an error in a change of 2.7% among films, against a bar of 2% and 22% for predicting no change", "least_change_taken_as_resolved": "4%"}, "mean coordination number": {"bar": "missed, with an error in a change of 13% (15% among films), against a bar of 10% and 69% for predicting no change", "least_change_taken_as_resolved": "17%"}}, "failed": {"refractive index": "an error in a change of 76%, against a bar of 3.5% and 18% for predicting no change"}}, "atoms_in_the_cell": {"C": 12, "Si": 88}, "density_g_per_cm3": 2.352, "youngs_modulus_gpa": 125.968, "mean_coordination": 3.98, "mean_bond_length_angstrom": 2.266, "formation_energy_ev_per_atom": 0.28, "pressure_gpa": -2.418, "bulk_modulus_gpa": 76.203, "shear_modulus_gpa": 51.437, "hse06_gap_between_levels_at_gamma_ev": 0.503, "failures": ["It gave no response to a field. Its gap in r²SCAN is under 0.25 eV, which is too narrow for a finite field."], "structure_from_the_learned_potential": {"cubic_cell_side_angstrom": 12.269, "positions_angstrom": {"C": [[4.99, 3.861, 8.719], [3.345, 3.276, 11.55], [6.261, 4.464, 11.198], [7.412, 2.011, 7.897], [6.637, 4.63, 6.335], [5.794, 1.568, 10.652], [8.242, 4.888, 8.852], [5.515, 4.344, 1.867], [7.972, 11.933, 11.614], [8.637, 5.189, 12.17], [8.786, 2.513, 10.623], [7.453, 2.386, 0.954]], "Si": [[8.942, 2.517, 2.203], [2.794, 7.44, 8.222], [3.48, 9.585, 9.135], [6.07, 6.368, 6.89], [7.089, 1.445, 6.052], [11.222, 8.41, 6.799], [6.127, 8.242, 5.383], [4.546, 5.757, 8.646], [4.148, 9.521, 4.481], [9.823, 4.553, 7.831], [7.817, 6.729, 8.461], [0.122, 10.649, 2.328], [11.83, 5.683, 8.603], [7.681, 11.628, 5.091], [10.873, 8.028, 0.018], [7.176, 11.605, 2.704], [5.998, 3.19, 3.338], [6.849, 3.843, 8.03], [5.492, 6.154, 10.77], [1.572, 5.427, 2.097], [0.542, 7.455, 1.417], [8.962, 1.583, 8.963], [10.384, 2.437, 11.738], [5.008, 3.293, 10.53], [2.338, 11.48, 1.953], [8.484, 4.543, 5.711], [2.153, 1.879, 10.739], [0.89, 0.468, 5.042], [11.453, 0.165, 3.485], [5.968, 1.027, 8.759], [10.437, 4.666, 0.214], [2.279, 4.849, 12.031], [7.37, 9.831, 6.616], [5.725, 9.659, 10.016], [3.069, 11.422, 7.53], [11.143, 10.728, 6.939], [9.139, 8.541, 7.751], [6.958, 4.186, 0.621], [10.268, 10.166, 9.114], [5.006, 6.168, 2.045], [10.398, 9.897, 1.305], [3.283, 3.915, 4.628], [4.113, 3.062, 1.089], [6.752, 11.07, 8.526], [2.607, 12.155, 11.937], [8.04, 7.821, 3.821], [1.857, 9.064, 5.041], [0.082, 4.881, 10.858], [11.03, 2.454, 8.239], [0.614, 1.947, 6.843], [3.29, 6.07, 3.766], [7.514, 1.518, 11.539], [1.127, 10.833, 6.356], [2.525, 8.47, 0.514], [8.642, 11.67, 9.83], [0.119, 8.523, 3.483], [4.378, 2.403, 7.687], [6.328, 10.955, 11.848], [1.994, 9.99, 10.99], [3.82, 9.672, 2.12], [4.911, 0.509, 11.973], [0.56, 5.682, 6.386], [3.809, 6.59, 0.035], [1.077, 3.716, 5.416], [10.462, 1.019, 1.478], [10.407, 4.383, 2.526], [11.997, 9.159, 10.423], [2.879, 0.513, 3.845], [4.418, 11.729, 5.437], [2.431, 7.035, 5.908], [8.907, 11.641, 0.971], [2.421, 1.349, 8.323], [5.378, 3.316, 5.628], [9.474, 5.964, 4.145], [6.093, 1.364, 1.85], [9.982, 11.281, 4.91], [6.082, 9.845, 1.58], [8.511, 7.082, 12.234], [0.397, 3.69, 3.159], [8.132, 2.692, 4.342], [8.093, 4.313, 10.595], [0.389, 7.823, 8.606], [6.967, 7.655, 1.779], [11.406, 6.959, 5.02], [2.608, 2.587, 2.831], [7.089, 7.758, 10.41], [12.203, 2.607, 10.324], [9.915, 9.329, 3.55]]}}, "structure_relaxed_by_dft": {"cubic_cell_side_angstrom": 12.269, "positions_angstrom": {"C": [[4.995, 3.883, 8.708], [3.325, 3.292, 11.539], [6.245, 4.454, 11.204], [7.37, 1.958, 7.878], [6.632, 4.652, 6.322], [5.778, 1.557, 10.659], [8.24, 4.859, 8.85], [5.458, 4.325, 1.852], [7.98, 11.917, 11.609], [8.61, 5.172, 12.19], [8.782, 2.502, 10.634], [7.401, 2.352, 0.972]], "Si": [[8.857, 2.496, 2.253], [2.798, 7.449, 8.196], [3.491, 9.592, 9.119], [6.1, 6.392, 6.9], [6.951, 1.205, 6.052], [11.267, 8.435, 6.78], [6.179, 8.261, 5.402], [4.559, 5.777, 8.645], [4.235, 9.608, 4.508], [9.828, 4.514, 7.827], [7.828, 6.715, 8.474], [0.163, 10.678, 2.329], [11.821, 5.669, 8.599], [7.899, 11.556, 5.076], [10.881, 8.031, 12.263], [7.228, 11.551, 2.722], [5.858, 3.143, 3.349], [6.845, 3.815, 8.003], [5.495, 6.154, 10.788], [1.482, 5.449, 2.063], [0.538, 7.496, 1.407], [8.944, 1.566, 8.951], [10.392, 2.42, 11.765], [4.992, 3.295, 10.52], [2.367, 11.521, 1.982], [8.482, 4.481, 5.698], [2.144, 1.886, 10.736], [0.913, 0.479, 5.039], [11.509, 0.212, 3.437], [5.942, 1.002, 8.788], [10.414, 4.654, 0.246], [2.237, 4.861, 12.024], [7.467, 9.821, 6.633], [5.729, 9.634, 10.011], [3.113, 11.45, 7.523], [11.219, 10.762, 6.928], [9.192, 8.494, 7.766], [6.916, 4.155, 0.631], [10.283, 10.181, 9.086], [4.962, 6.155, 2.016], [10.438, 9.897, 1.291], [3.211, 4.057, 4.649], [4.062, 3.076, 1.091], [6.761, 11.052, 8.534], [2.609, 12.176, 11.957], [8.068, 7.803, 3.823], [1.93, 9.098, 5.008], [0.054, 4.868, 10.846], [11.011, 2.437, 8.24], [0.6, 1.931, 6.849], [3.198, 6.16, 3.706], [7.512, 1.507, 11.553], [1.191, 10.843, 6.335], [2.542, 8.504, 0.519], [8.647, 11.66, 9.822], [0.167, 8.561, 3.468], [4.395, 2.423, 7.651], [6.343, 10.931, 11.851], [2.003, 10.019, 10.993], [3.848, 9.705, 2.124], [4.912, 0.474, 11.974], [0.549, 5.678, 6.414], [3.784, 6.612, 0.005], [1.034, 3.717, 5.432], [10.391, 1.038, 1.487], [10.373, 4.354, 2.547], [12.0, 9.186, 10.404], [2.919, 0.564, 3.879], [4.535, 11.881, 5.49], [2.388, 7.073, 5.908], [8.915, 11.599, 0.97], [2.43, 1.375, 8.305], [5.252, 3.481, 5.611], [9.518, 5.947, 4.186], [6.04, 1.301, 1.854], [10.136, 11.232, 4.854], [6.107, 9.826, 1.588], [8.502, 7.077, 12.247], [0.375, 3.662, 3.168], [7.942, 2.632, 4.357], [8.07, 4.301, 10.603], [0.39, 7.812, 8.604], [6.96, 7.634, 1.791], [11.48, 6.976, 5.001], [2.614, 2.623, 2.876], [7.098, 7.749, 10.422], [12.187, 2.584, 10.321], [9.953, 9.275, 3.526]]}}, "run_times": ["melt and quenches on learned NEPs in LAMMPS, and an anneal on PET-MAD-S 1.6, 6 runs (100 atoms): 3,875 to 4,755 s each on 4 vCPUs (AMD EPYC).", "r²SCAN+rVV10 relaxation in VASP, 6 runs (100 atoms): 617 to 1,150 s each on 16 vCPUs (AMD EPYC).", "a step, with no result, 4 runs: 37 to 101 s each on 16 vCPUs (AMD EPYC, Intel Xeon).", "r²SCAN+rVV10 elastic constants in VASP, 6 runs (100 atoms): 1,090 to 6,138 s each on 16 vCPUs (AMD EPYC, Intel Xeon).", "HSE06 levels in VASP, 4 runs (100 atoms): 128 to 1,031 s each on 16 vCPUs (AMD EPYC).", "r²SCAN optical spectrum in VASP, 4 runs (100 atoms): 567 to 660 s each on 16 vCPUs (AMD EPYC)."]}